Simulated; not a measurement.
{"material": "amorphous SiO₂/largely crystalline HfO₂ with an oxide layer of 75% P and 25% Sr", "family": "dipole layers between amorphous silica and largely crystalline hafnia", "design": {"dopant": "Sr", "codopant": "P", "share": 75}, "added_cations_1e14_per_cm2": {"P": 5.44, "Sr": 1.81}, "method": "Learned potentials made this structure. NEP89 quenched the two films, and PET-MAD relaxed them, and then, with every mass set to 25 u, melted the middle of the stack at 5000 K, held it at 3200 K for 4.5 ps, cooled it to 1400 K in 9 ps and then to 100 K, and relaxed it. r²SCAN at 500 eV (PAW, Γ point, dipole correction) then relaxed it for up to 12 steps, towards 0.12 eV/Å. Atoms tagged 0 stayed where the potentials put them, and those tagged 2 moved as one body. The undoped stacks' and crystalline oxides' values were calculated beforehand in the DFT code, with the same PAW files. A threshold shift is the vacuum step of a blank, which is the same stack with a layer of HfO₂, less this stack's. In trials with P alone, no chain of bonds joined the silica to the hafnia in 3 of 16 cells. The shift of such a cell is that of two separate faces with the oxide between them, and not of a bonded gate stack.", "check_against_measurements": "This method missed its check: for six elements, differences between mean shifts were 0.32 V off, where 0.25 was allowed and predicting no change gives 0.44. That supports a large change's direction, and not its size. The other quantities are unchecked. No measured shift was compared for P. Measured with Sr alone, in other stacks: the most negative of five caps of unknown dose (Kirsch et al., Applied Physics Letters, 2008), whose shifts were 0.25 to 0.6 V in size (Sivasubramani et al., VLSI Symposium 2007).", "limits": "There is no silicon channel, gate metal or fixed charge, and the layer was put at the interface by hand. The potentials have no explicit long-range electrostatics. PET-MAD's energies favour large dipoles more than r²SCAN's do, so it probably exaggerates differences between layers. The slab's free faces can set its gap. The melt's height is fixed by an assumed volume for each oxide, which the added thickness mostly repeats.", "note": "This is one small glass. Its step scatters from glass to glass by 0.6 to 1.2 V, depending on the layer, so only the mean of many is a prediction. A state's shares are as the DFT code divides it among the atoms, and another division would give other shares.", "zero_of_the_shifts": "The blank only adds HfO₂ to HfO₂, which should shift nothing, yet its vacuum step lies 0.26 ± 0.05 V from that of the stack with no layer, for an unknown cause. So the zero of these shifts is unsure by about that much, and those from the blank were mostly more negative than the measured ones.", "threshold_shift_of_all_cells_V": {"mean": -0.526, "standard_error": 0.096, "cells": 126, "mean_from_the_stack_with_no_layer": -0.262}, "r2SCAN": {"vacuum_step_hafnia_less_silica_eV": -0.499, "slab_gap_eV": 4.417, "highest_filled_state_shares": {"O": 0.95, "Si": 0.0, "Hf": 0.02, "Sr": 0.0, "P": 0.02}, "lowest_empty_state_shares": {"O": 0.4, "Si": 0.0, "Hf": 0.6, "Sr": 0.0, "P": 0.0}, "threshold_shift_V": -0.884, "largest_force_left_eV_per_angstrom": 0.287, "dopants": {"P": {"effective_coordination_number": 3.89, "oxygen_bond_angstrom": 1.54, "share_of_its_oxygens_on_Si": 0.0, "share_of_its_oxygens_on_Hf": 0.74}, "Sr": {"effective_coordination_number": 4.94, "oxygen_bond_angstrom": 2.518, "share_of_its_oxygens_on_Si": 0.09, "share_of_its_oxygens_on_Hf": 0.55}}, "Si_O_Si_bridges": 48, "oxygens_on_one_Si": 0, "O_O_bonds": 0}, "structure_from_the_learned_potentials": {"cell_angstrom": [10.5, 10.5, 30.0], "elements": "O O O O O O O O Si O Si O O O Si O Si O O Si O Si O O Si Si Si O O O Si O O O Si O Si O O O Si O O O O O O O O Si Si Si Si O Si O O O O Si O O Si O Si O Si O O O Si Si Hf O O Hf Hf O O O O Hf O O O O O Hf O Hf O O O O Hf O O Hf O Hf O Hf O O O O O O Hf O O O O Hf Hf Hf O Hf O O Hf O O O Hf O Hf O O O Hf Hf O O Hf O Hf O O O Hf O Hf O O Sr O P O O P O O O O P P O O Sr O P O O O O O O P", "tags": "0010101011011011001010000001111001010101011010001010001011110011101010112121222212122121111211212112121222112222121121221121221221221121111212111111111111111111111111111", "positions_angstrom": [[5.346, 7.885, 5.474], [6.791, 5.822, 5.875], [9.52, 0.891, 9.585], [0.037, 2.566, 6.69], [6.278, 6.217, 12.023], [3.437, 4.273, 8.109], [8.744, 5.412, 12.158], [1.665, 0.792, 5.722], [3.652, 9.027, 11.199], [7.421, 10.126, 10.395], [1.586, 2.216, 6.484], [7.284, 4.911, 9.939], [0.736, 9.47, 10.172], [2.336, 8.826, 7.22], [7.907, 0.844, 9.437], [1.719, 3.43, 9.886], [7.77, 0.373, 6.323], [4.191, 5.452, 5.85], [6.987, 3.634, 12.328], [1.474, 7.513, 7.697], [5.224, 1.788, 12.117], [8.383, 5.905, 6.144], [7.542, 0.557, 7.918], [5.347, 9.317, 7.67], [9.937, 8.491, 5.934], [5.214, 8.133, 8.785], [2.143, 9.734, 5.859], [0.569, 4.23, 12.015], [4.89, 8.522, 12.095], [3.934, 8.619, 9.655], [10.424, 0.239, 10.773], [5.153, 6.782, 7.87], [8.458, 3.424, 8.009], [2.779, 2.636, 12.157], [2.932, 2.97, 8.924], [3.387, 0.114, 11.349], [5.375, 6.476, 6.273], [7.408, 8.592, 12.397], [8.534, 5.994, 7.769], [2.365, 8.185, 11.673], [9.028, 3.075, 6.511], [7.544, 0.962, 12.62], [9.842, 4.939, 9.806], [8.937, 9.77, 6.024], [0.157, 6.928, 11.368], [9.098, 7.178, 5.397], [3.725, 9.862, 5.418], [1.899, 6.135, 6.917], [7.191, 2.108, 10.21], [8.52, 4.809, 8.88], [6.237, 7.79, 11.592], [2.922, 4.879, 6.678], [5.168, 9.394, 6.042], [10.449, 7.977, 7.389], [7.973, 10.031, 11.938], [0.84, 8.941, 5.155], [6.318, 7.816, 9.954], [0.66, 1.524, 11.401], [9.57, 10.025, 11.945], [1.375, 2.971, 11.397], [6.382, 10.398, 5.609], [2.355, 1.893, 7.87], [1.161, 7.955, 10.623], [4.031, 2.234, 9.854], [6.749, 2.107, 11.782], [8.192, 1.866, 5.815], [3.829, 1.666, 11.372], [2.261, 3.598, 5.886], [1.613, 7.203, 9.266], [8.988, 4.465, 5.66], [10.154, 5.396, 11.336], [7.279, 5.049, 11.548], [3.908, 2.39, 24.42], [2.187, 10.435, 18.426], [2.618, 4.143, 24.79], [5.875, 7.598, 19.339], [1.242, 4.142, 23.32], [0.12, 9.392, 23.023], [7.9, 5.885, 22.829], [7.894, 9.387, 22.829], [3.911, 0.115, 20.803], [3.904, 9.39, 24.42], [7.061, 5.795, 19.242], [5.373, 5.891, 23.022], [5.058, 7.64, 24.841], [5.68, 9.813, 19.172], [2.646, 9.39, 22.837], [2.858, 7.068, 17.565], [9.404, 4.297, 20.918], [5.643, 4.223, 19.612], [6.765, 3.98, 21.258], [7.864, 7.639, 24.781], [10.34, 9.471, 19.604], [4.851, 1.848, 19.564], [1.241, 7.643, 23.322], [9.375, 7.743, 21.384], [2.613, 0.64, 24.791], [2.11, 9.108, 20.172], [1.668, 7.486, 21.213], [3.91, 5.89, 24.418], [9.218, 0.88, 20.773], [6.493, 4.142, 23.315], [4.913, 6.026, 20.246], [10.305, 7.643, 24.845], [5.06, 4.141, 24.842], [2.616, 7.643, 24.793], [1.619, 9.99, 15.914], [1.671, 2.56, 19.16], [9.153, 9.39, 24.413], [2.65, 5.894, 22.836], [0.122, 2.392, 23.024], [5.369, 9.392, 23.025], [1.512, 4.307, 21.165], [9.154, 2.391, 24.413], [8.511, 9.328, 20.744], [0.191, 0.937, 19.15], [5.056, 0.641, 24.844], [2.949, 2.152, 20.677], [7.863, 0.643, 24.778], [10.303, 0.641, 24.842], [0.474, 4.461, 19.395], [8.027, 8.293, 18.999], [7.866, 4.143, 24.79], [6.764, 7.782, 21.154], [6.486, 0.642, 23.312], [7.896, 2.399, 22.829], [9.847, 7.929, 18.083], [0.125, 5.893, 23.029], [10.307, 4.14, 24.844], [1.436, 0.636, 20.967], [1.239, 0.642, 23.32], [9.154, 5.889, 24.415], [8.184, 2.927, 16.673], [3.675, 7.938, 19.507], [6.488, 7.642, 23.312], [3.941, 3.905, 20.706], [2.984, 5.884, 20.762], [0.477, 4.525, 17.252], [9.391, 6.434, 16.64], [2.648, 2.388, 22.838], [8.42, 6.139, 20.73], [5.37, 2.392, 23.024], [8.316, 2.662, 20.847], [9.606, 2.822, 18.89], [3.543, 8.921, 16.904], [8.129, 4.384, 14.809], [9.937, 6.174, 19.288], [5.054, 5.392, 16.646], [8.552, 0.812, 18.17], [5.096, 6.73, 17.508], [5.273, 0.434, 20.105], [0.38, 1.238, 17.065], [3.528, 0.98, 16.595], [3.573, 5.439, 16.194], [1.349, 8.011, 18.486], [0.113, 0.096, 16.025], [8.335, 2.294, 17.996], [1.309, 6.683, 16.255], [5.11, 4.178, 17.62], [2.453, 3.119, 16.67], [6.482, 0.648, 21.089], [2.787, 10.24, 16.969], [2.286, 5.502, 18.906], [7.241, 2.778, 19.026], [9.874, 9.42, 16.709], [6.091, 5.332, 15.581], [10.463, 4.982, 14.872], [10.11, 0.554, 14.73], [0.163, 5.65, 16.204]]}, "structure_after_r2SCAN": {"cell_angstrom": [10.5, 10.5, 30.0], "elements": "O O O O O O O O Si O Si O O O Si O Si O O Si O Si O O Si Si Si O O O Si O O O Si O Si O O O Si O O O O O O O O Si Si Si Si O Si O O O O Si O O Si O Si O Si O O O Si Si Hf O O Hf Hf O O O O Hf O O O O O Hf O Hf O O O O Hf O O Hf O Hf O Hf O O O O O O Hf O O O O Hf Hf Hf O Hf O O Hf O O O Hf O Hf O O O Hf Hf O O Hf O Hf O O O Hf O Hf O O Sr O P O O P O O O O P P O O Sr O P O O O O O O P", "tags": "0010101011011011001010000001111001010101011010001010001011110011101010112121222212122121111211212112121222112222121121221121221221221121111212111111111111111111111111111", "positions_angstrom": [[5.346, 7.885, 5.474], [6.791, 5.822, 5.875], [9.581, 0.825, 9.551], [0.037, 2.566, 6.69], [6.294, 6.165, 12.013], [3.437, 4.273, 8.109], [8.802, 5.495, 12.106], [1.665, 0.792, 5.722], [3.722, 9.041, 11.22], [7.517, 10.03, 10.35], [1.586, 2.216, 6.484], [7.32, 4.897, 9.956], [0.821, 9.468, 10.175], [2.336, 8.826, 7.22], [7.967, 0.792, 9.433], [1.746, 3.409, 9.921], [7.77, 0.373, 6.323], [4.191, 5.452, 5.85], [7.094, 3.583, 12.285], [1.474, 7.513, 7.697], [5.288, 1.794, 12.081], [8.383, 5.905, 6.144], [7.542, 0.557, 7.918], [5.347, 9.317, 7.67], [9.937, 8.491, 5.934], [5.214, 8.133, 8.785], [2.143, 9.734, 5.859], [0.628, 4.292, 11.992], [4.987, 8.539, 12.084], [3.962, 8.638, 9.663], [10.494, 0.234, 10.764], [5.153, 6.782, 7.87], [8.458, 3.424, 8.009], [2.861, 2.65, 12.125], [2.932, 2.97, 8.924], [3.45, 0.119, 11.358], [5.375, 6.476, 6.273], [7.539, 8.478, 12.338], [8.534, 5.994, 7.769], [2.448, 8.166, 11.668], [9.028, 3.075, 6.511], [7.553, 0.843, 12.606], [9.874, 4.944, 9.756], [8.937, 9.77, 6.024], [0.202, 6.94, 11.336], [9.098, 7.178, 5.397], [3.725, 9.862, 5.418], [1.899, 6.135, 6.917], [7.269, 2.03, 10.229], [8.52, 4.809, 8.88], [6.286, 7.733, 11.576], [2.922, 4.879, 6.678], [5.168, 9.394, 6.042], [10.449, 7.977, 7.389], [8.035, 9.959, 11.898], [0.84, 8.941, 5.155], [6.331, 7.779, 9.934], [0.7, 1.524, 11.38], [9.638, 10.007, 11.944], [1.417, 2.967, 11.467], [6.382, 10.398, 5.609], [2.355, 1.893, 7.87], [1.24, 7.957, 10.628], [4.057, 2.218, 9.814], [6.827, 2.063, 11.807], [8.192, 1.866, 5.815], [3.892, 1.675, 11.35], [2.261, 3.598, 5.886], [1.653, 7.202, 9.255], [8.988, 4.465, 5.66], [10.207, 5.404, 11.27], [7.334, 5.007, 11.578], [4.943, 4.478, 23.899], [3.249, 12.564, 17.949], [3.654, 6.231, 24.269], [6.952, 9.678, 18.795], [2.278, 6.23, 22.8], [1.156, 11.481, 22.503], [8.935, 7.974, 22.309], [8.93, 11.475, 22.308], [4.966, 2.21, 20.3], [4.94, 11.478, 23.9], [8.118, 7.867, 18.69], [6.409, 7.979, 22.502], [6.094, 9.728, 24.32], [6.726, 11.922, 18.64], [3.682, 11.479, 22.317], [3.864, 9.217, 17.145], [10.446, 6.397, 20.401], [6.683, 6.308, 19.073], [7.792, 6.055, 20.725], [8.9, 9.727, 24.261], [11.293, 11.581, 19.021], [5.883, 3.941, 19.043], [2.277, 9.731, 22.801], [10.404, 9.853, 20.858], [3.649, 2.729, 24.271], [3.247, 11.242, 19.753], [2.745, 9.592, 20.711], [4.946, 7.978, 23.897], [10.249, 2.981, 20.244], [7.529, 6.23, 22.794], [5.974, 8.107, 19.7], [11.34, 9.731, 24.324], [6.096, 6.229, 24.322], [3.652, 9.731, 24.273], [2.734, 12.069, 15.423], [2.708, 4.681, 18.629], [10.188, 11.478, 23.892], [3.685, 7.982, 22.316], [1.158, 4.481, 22.503], [6.404, 11.481, 22.504], [2.575, 6.362, 20.657], [10.19, 4.48, 23.893], [9.528, 11.426, 20.208], [1.22, 3.012, 18.625], [6.092, 2.73, 24.324], [3.973, 4.28, 20.153], [8.898, 2.731, 24.257], [11.338, 2.73, 24.321], [1.508, 6.56, 18.913], [9.07, 10.343, 18.472], [8.901, 6.232, 24.27], [7.793, 9.87, 20.619], [7.521, 2.73, 22.792], [8.932, 4.488, 22.309], [10.964, 10.009, 17.565], [1.161, 7.982, 22.508], [11.343, 6.228, 24.323], [2.469, 2.739, 20.438], [2.275, 2.73, 22.799], [10.19, 7.978, 23.895], [9.249, 5.071, 16.147], [4.756, 10.048, 19.038], [7.524, 9.73, 22.791], [4.989, 6.004, 20.174], [4.055, 7.976, 20.273], [1.488, 6.624, 16.772], [10.279, 8.431, 16.169], [3.684, 4.476, 22.317], [9.465, 8.254, 20.198], [6.406, 4.481, 22.504], [9.35, 4.761, 20.324], [10.646, 4.914, 18.365], [4.627, 11.032, 16.465], [9.085, 6.774, 14.504], [11.001, 8.289, 18.781], [5.905, 7.477, 16.136], [9.598, 2.919, 17.586], [6.065, 8.798, 16.987], [6.315, 2.533, 19.576], [1.441, 3.325, 16.495], [4.616, 3.088, 16.108], [4.414, 7.578, 15.74], [2.432, 10.194, 18.089], [1.219, 2.153, 15.479], [9.383, 4.401, 17.458], [2.12, 8.929, 15.999], [5.985, 6.266, 17.103], [3.434, 5.184, 16.212], [7.517, 2.737, 20.565], [3.878, 12.359, 16.506], [3.296, 7.648, 18.443], [8.278, 4.869, 18.478], [10.964, 11.494, 16.158], [6.862, 7.389, 15.004], [11.553, 7.165, 14.396], [11.267, 2.554, 14.14], [1.13, 7.759, 15.765]]}, "run_times": ["melt and quench of 2 cells with the learned potential PET-MAD, 64 runs (169 atoms): 3,320 to 8,867 s each on 4 vCPUs (AMD EPYC).", "r²SCAN relaxation, 127 runs (169 atoms): 142 to 1,340 s each on 16 vCPUs (AMD EPYC, Intel Xeon).", "HSE06 single point, 4 runs (169 atoms): 420 to 1,516 s each on 16 vCPUs (AMD EPYC, Intel Xeon)."]}